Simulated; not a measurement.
{"formula": "Cu3SbSe3", "space_group": "Pnma", "property": "point defect", "of": {"defect": "Sb vacancy"}, "method": {"name": "r²SCAN supercell at one k-point, searched from several starting structures in PBEsol, corrected for its size, and set against HSE06's band edges", "program": "VASP 6.6.1, with our DFT code for the band edges and the permittivity, and pydefect 0.10.1 for the correction"}, "notes": ["Charges from +1 to −3 were calculated, in a supercell of 56 atoms whose images lie 10.5 Å apart. There, at one mean-value k-point, away from Γ, VASP relaxed 30 defect structures with PBEsol, and then, with r²SCAN, the best at each charge that the defect held. A relaxation stops, often at its first step in the second functional, once it is predicted to gain under 4 meV more in the first or 8 meV in the second, and that gain is counted. One that runs out of steps may have up to 50 meV left. The size correction (after Kumagai and Oba) uses a static permittivity of 12.2 to 18.9 by axis.", "At a charge of −1 or above, the vacancy's holes can bond the anions around it in many ways. So further starting structures brought those anions together, or moved one towards the empty site. The most promising new structures, if any, were also relaxed in r²SCAN, and count where it finds them clearly lower. A still lower one isn't ruled out.", "The remaining notes are on the crystal's structure and ground state.", "r²SCAN puts Cu's and Ag's filled d levels too high, so such a compound's gap is typically 0.6 to 1.1 eV too narrow, and can close."], "caution": "Some of these results are doubtful; see the notes after them.", "values": {"host_band_gap_eV": 1.32, "stable_charges": null, "transition_levels": [{"charges": "-1/-2", "above_valence_band_eV": null, "below_conduction_band_eV": null}, {"charges": "-2/-3", "above_valence_band_eV": null, "below_conduction_band_eV": null}], "formation_energy_with_fermi_level_at_valence_band_top_eV": {"+1": 1.75, "-1": null, "-2": null, "-3": 3.25}, "formation_energy_with_fermi_level_in_mid_gap_eV": null, "growth_for_these_energies": {"favours_the_defect": "most", "chemical_potentials_from_elements_at_0_K_eV": {"Sb": -0.05}, "in_equilibrium_with": ["the phases into which the crystal would decompose, in its place", "elemental Cu", "solid Cu₃Se₂ from the Materials Project", "solid CuSbSe₂ from the Materials Project"]}, "unpaired_electrons": {"-2": 1, "-3": 0}}, "structure": {"cell": {"a": 8.017, "b": 10.604, "c": 6.829}, "sites": [["Cu", "4c", 0.209, 0.25, 0.0532], ["Cu", "8d", 0.1034, 0.0508, 0.2269], ["Sb", "4c", 0.2472, 0.25, 0.6165], ["Se", "4c", 0.0089, 0.25, 0.3555], ["Se", "8d", 0.1576, 0.0598, 0.8449]], "relaxed_in": "r²SCAN", "starting_structure": "a measured one from the Crystallography Open Database"}, "ground_state": {"method": "r²SCAN", "program": "our DFT code", "energy_above_hull_meV_per_atom": 31, "magnetic_order": "none"}, "notes_on_the_results": {"notes": ["Aligned by the mean electrostatic potential, HSE06's valence-band top lies 0.57 eV below r²SCAN's, and its conduction-band bottom 0.02 eV above r²SCAN's, whose gap is 0.73 eV with the supercell's settings. These values leave out spin–orbit coupling, which narrows the ground state's gap by 0.03 eV. Unless it is said below, a deep level stays put while those edges move, so its depth changes by that edge's shift.", "It isn't clear whether one of its orbitals shifts with a band edge from r²SCAN to HSE06, which leaves its formation energy and its level (−2/−3) unsettled.", "At a charge of −3, its 3 nearest Se (at first 2.61 to 2.65 Å away) move by up to 0.1 Å outwards and 0.3 Å inwards, and its nearest Cu (at first 3.00 Å away) moves about 0.45 Å inwards. At a charge of −2, with one unpaired electron and 54% of the atoms' spin on three Cu and two Se, its 3 nearest Se (at first 2.61 to 2.65 Å away) move by up to 0.1 Å outwards and 0.3 Å inwards, and its nearest Cu (at first 3.00 Å away) moves about 0.4 Å inwards. At a charge of +1, one Se atom nearby moves 2.1 Å, into the empty site, and then has 2 Se at 2.43 to 2.61 Å and 1 Cu at 2.52 Å.", "These energies put the crystal 31 meV per atom above its competing phases of other formulas, so it is taken as level with them, which narrows the chemical potentials' range or fixes them.", "At a charge of −3 the defect can capture a hole from the valence-band top, which frees 1.12 eV. Its luminescence isn't settled, since its level (−2/−3) turns on whether one of its orbitals moves with a band edge, which is in doubt, so these numbers are only for information. The atoms then move, by 3.0 amu^½ Å in mass-weighted distance, and give 0.10 eV to phonons, so the emission peaks at 1.02 eV. Of that relaxation, 0.04 eV is the correction for the cell's size, mostly for the ions' polarisation beyond it. The motion and its forces are only those within the cell. They relax too little within the cell for the phonons' energy to be told from noise, but by a classical estimate the band is 0.17 eV wide at half its height at 300 K. As it came, that energy is 14 meV, for a Huang–Rhys factor of 6.8, which is only for information. The two states' parabolas cross 2.7 eV up, which is the classical barrier to capture without light. Any error in HSE06's gap passes into these energies.", "These further numbers aren't settled. By r²SCAN's own states, at +1, 0, −1, −2 and −3, (−1/−2) lies 0.39 eV inside the valence band, (+1/−2) lies 0.12 eV above the valence-band top and the metastable (0/−1) lies 0.19 eV above the valence-band top. A carrier in a wide orbital is counted from its band edge there, and moves with it from r²SCAN to HSE06. The energy of so spread a hole depends on the cell. At its one k-point, the perfect crystal's highest filled level lies 0.32 eV below the valence-band top.", "Whether a charge more positive than −1 is stable isn't known, since that turns on an energy that this method can't give.", "These numbers aren't settled, and are only for information. The charges that came out stable are +1, −2 and −3. With the Fermi level at the valence-band top, the formation energy came out at 2.02 eV or less at a charge of −1 and 2.13 eV at −2. A bound isn't a run's energy, but that of the next charge with a weakly bound carrier added. Counted from the valence-band top, the runs put the level (+1/−2) at 0.12 eV and the level (−2/−3) at 1.12 eV. In mid-gap the formation energy came out at 0.81 eV.", "With the Fermi level less than 0.23 eV below the conduction-band bottom its energy is below zero, so it would form until it had pushed the Fermi level back.", "The size correction reaches 1.9 eV, so the energy at a charge of −3 is less sure. At a charge of +1 it has in effect become Se on Sb's site beside a vacancy of Se. No barrier to that change was calculated, so a plain vacancy may persist, with other levels. Only the nearest neighbours are listed, so longer bonds may be left out."], "on_the_method": {"known_error": "This sort of defect wasn't checked systematically, but donors' levels deeper than 0.1 eV were 0.4 eV from measured ones on average, and anion vacancies' 0.6 eV; formation energies were 0.5 eV off for Schottky and Frenkel pairs, nearly all in halides, and a like calculation of neutral oxygen vacancies was 0.8 eV off."}}, "run_times": {"this_property": ["Our DFT code, HSE06 single point with band energies (28 atoms, 36 k-points, bands at 4 k-points): 9.9 min on 32 vCPUs (AMD EPYC).", "Our DFT code, r²SCAN single point with band energies (28 atoms, 54 k-points, bands at 4 k-points): 16 s on 16 vCPUs (AMD EPYC).", "Our DFT code, r²SCAN DFPT Γ-point phonons, permittivity and Born charges with their ground state (28 atoms, 54 k-points, further k-points of its own for the field's response): 7.7 min on 16 vCPUs (AMD EPYC).", "pydefect, finite-size charge corrections, 34 runs: 2 to 4 s each on 4 vCPUs, summing to 80 s.", "Its runs, timed or not, include those on the perfect crystal, and any on an element, but not those behind its hull of competing phases."]}}